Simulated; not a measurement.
{"material": "amorphous SiO₂/largely crystalline HfO₂ with an oxide layer of 75% B and 25% In", "family": "dipole layers between amorphous silica and largely crystalline hafnia", "design": {"dopant": "B", "codopant": "In", "share": 25}, "added_cations_1e14_per_cm2": {"B": 5.44, "In": 1.81}, "method": "Learned potentials made this structure. NEP89 quenched the two films, and PET-MAD relaxed them, and then, with every mass set to 25 u, melted the middle of the stack at 5000 K, held it at 3200 K for 4.5 ps, cooled it to 1400 K in 9 ps and then to 100 K, and relaxed it. r²SCAN at 500 eV (PAW, Γ point, dipole correction) then relaxed it for up to 12 steps, towards 0.12 eV/Å. Atoms tagged 0 stayed where the potentials put them, and those tagged 2 moved as one body. The undoped stacks' and crystalline oxides' values were calculated beforehand in the DFT code, with the same PAW files. A threshold shift is the vacuum step of a blank, which is the same stack with a layer of HfO₂, less this stack's.", "check_against_measurements": "This method missed its check: for six elements, differences between mean shifts were 0.32 V off, where 0.25 was allowed and predicting no change gives 0.44. That supports a large change's direction, and not its size. The other quantities are unchecked. No measured shift was compared for B. No measured shift was compared for In.", "limits": "There is no silicon channel, gate metal or fixed charge, and the layer was put at the interface by hand. The potentials have no explicit long-range electrostatics. PET-MAD's energies favour large dipoles more than r²SCAN's do, so it probably exaggerates differences between layers. The slab's free faces can set its gap. The melt's height is fixed by an assumed volume for each oxide, which the added thickness mostly repeats.", "note": "This is one small glass. Its step scatters from glass to glass by 0.6 to 1.2 V, depending on the layer, so only the mean of many is a prediction. A state's shares are as the DFT code divides it among the atoms, and another division would give other shares.", "zero_of_the_shifts": "The blank only adds HfO₂ to HfO₂, which should shift nothing, yet its vacuum step lies 0.26 ± 0.05 V from that of the stack with no layer, for an unknown cause. So the zero of these shifts is unsure by about that much, and those from the blank were mostly more negative than the measured ones. This layer's mean shift is negative from the blank and positive from the stack with no layer, so the calculation doesn't show which way it moves a threshold.", "threshold_shift_of_all_cells_V": {"mean": -0.153, "standard_error": 0.076, "cells": 126, "mean_from_the_stack_with_no_layer": 0.111}, "r2SCAN": {"vacuum_step_hafnia_less_silica_eV": -1.222, "slab_gap_eV": 3.901, "highest_filled_state_shares": {"O": 0.95, "Si": 0.01, "Hf": 0.02, "B": 0.02, "In": 0.0}, "lowest_empty_state_shares": {"O": 0.53, "Si": 0.02, "Hf": 0.14, "B": 0.03, "In": 0.28}, "threshold_shift_V": -0.195, "largest_force_left_eV_per_angstrom": 0.106, "dopants": {"B": {"effective_coordination_number": 3.12, "oxygen_bond_angstrom": 1.387, "share_of_its_oxygens_on_Si": 0.39, "share_of_its_oxygens_on_Hf": 0.5}, "In": {"effective_coordination_number": 4.26, "oxygen_bond_angstrom": 2.091, "share_of_its_oxygens_on_Si": 0.7, "share_of_its_oxygens_on_Hf": 0.5}}, "Si_O_Si_bridges": 40, "oxygens_on_one_Si": 16, "O_O_bonds": 0}, "structure_from_the_learned_potentials": {"cell_angstrom": [10.5, 10.5, 29.0], "elements": "O O O O O O Si O O O O O Si Si O O Si O O Si O O Si Si O O O Si O Si Si O O O O O Si O O O Si O O Si Si Si O Si Si Si Si Si O O Si Si O O O O O Si O O Si O O O O O O O Hf O Hf Hf O Hf Hf Hf O Hf O O O O O O O Hf Hf O Hf Hf O O O O Hf O O O Hf O O O O Hf O O O O O Hf O O O Hf Hf Hf O Hf O O O Hf Hf O O O O O O O O O O Hf Hf O O O Hf O B In In B B O O O O B O B O B O O O O O O", "tags": "11011101000011110100001111110101011001101010001011111001111110011000000121112121222212212121211121221121211211122111211112222122112212222121112211111111111111111111", "positions_angstrom": [[0.464, 2.253, 12.958], [5.24, 1.405, 13.101], [5.738, 10.232, 6.402], [6.369, 7.013, 14.617], [4.526, 5.22, 13.695], [4.347, 0.974, 10.907], [6.43, 6.566, 7.631], [3.617, 5.558, 11.181], [1.25, 0.537, 7.515], [0.655, 1.933, 5.395], [3.642, 8.702, 6.84], [6.142, 5.999, 9.152], [9.554, 5.27, 16.175], [6.95, 6.263, 10.55], [10.051, 1.316, 9.195], [3.031, 8.01, 11.551], [0.728, 7.141, 8.031], [2.269, 1.931, 9.526], [9.621, 7.134, 5.485], [8.644, 1.46, 8.37], [10.139, 5.967, 7.789], [3.02, 0.403, 5.722], [5.793, 5.557, 14.71], [9.363, 2.067, 12.635], [0.176, 8.654, 11.25], [8.998, 0.559, 12.414], [2.096, 5.641, 13.489], [3.301, 4.971, 12.639], [0.461, 9.756, 5.29], [10.093, 7.157, 10.864], [0.999, 1.764, 8.552], [7.173, 4.73, 11.01], [2.16, 6.698, 7.379], [0.696, 6.981, 9.658], [8.626, 6.491, 16.454], [4.944, 6.432, 6.916], [1.363, 0.512, 5.899], [7.746, 2.607, 9.149], [1.602, 3.27, 15.01], [7.773, 0.113, 8.144], [3.318, 0.68, 9.703], [8.379, 9.39, 5.973], [6.903, 4.4, 14.436], [7.14, 9.61, 7.03], [4.124, 10.233, 6.78], [3.674, 7.267, 7.551], [6.27, 2.324, 11.228], [10.28, 2.947, 6.38], [4.111, 7.071, 10.743], [0.636, 6.343, 13.671], [1.845, 9.16, 11.42], [7.517, 3.166, 10.664], [2.868, 3.406, 12.597], [0.056, 8.493, 7.436], [9.87, 8.713, 5.983], [4.389, 1.483, 14.487], [8.603, 8.38, 13.837], [1.56, 10.005, 12.723], [10.435, 6.284, 12.193], [10.275, 5.446, 14.706], [8.506, 2.722, 13.871], [9.252, 5.818, 6.433], [8.962, 2.128, 6.918], [8.469, 6.99, 10.531], [1.926, 2.473, 13.573], [9.746, 4.379, 5.789], [3.961, 7.389, 9.146], [6.796, 8.162, 7.694], [7.65, 5.815, 6.838], [4.055, 0.388, 8.273], [0.745, 3.134, 7.695], [2.33, 9.94, 10.079], [5.195, 6.683, 22.18], [8.73, 3.826, 15.874], [3.208, 4.448, 15.776], [6.847, 8.301, 19.544], [5.194, 2.799, 23.653], [5.463, 5.671, 18.222], [3.444, 4.095, 23.284], [1.328, 8.146, 16.32], [1.695, 2.799, 23.656], [6.946, 9.346, 23.281], [10.445, 0.316, 21.895], [6.944, 2.845, 21.699], [6.844, 9.716, 16.27], [5.197, 8.051, 23.651], [5.194, 10.491, 23.705], [2.13, 6.197, 16.244], [3.442, 2.844, 21.698], [3.463, 8.222, 19.493], [3.445, 9.345, 23.281], [0.442, 1.979, 17.951], [6.942, 4.095, 23.283], [1.722, 5.657, 18.301], [7.784, 9.983, 19.167], [1.62, 4.183, 19.707], [3.445, 0.317, 21.892], [4.365, 2.945, 15.171], [8.692, 6.681, 22.181], [10.448, 8.095, 21.695], [0.433, 7.284, 17.892], [10.103, 10.132, 18.954], [10.445, 9.343, 23.282], [1.794, 9.414, 19.911], [3.446, 5.568, 21.894], [6.743, 4.167, 17.904], [5.295, 1.573, 19.943], [1.694, 6.681, 22.179], [1.662, 1.666, 20.093], [8.695, 3.968, 19.741], [4.972, 9.654, 19.313], [8.695, 8.05, 23.652], [8.694, 10.492, 23.71], [6.896, 3.096, 19.489], [5.007, 5.42, 16.16], [5.254, 7.032, 20.088], [10.445, 2.843, 21.701], [10.42, 3.062, 19.602], [0.01, 8.205, 19.648], [3.399, 2.925, 19.537], [6.559, 7.287, 17.886], [5.196, 1.432, 22.181], [3.446, 8.094, 21.697], [1.694, 5.241, 23.706], [5.194, 5.241, 23.708], [7.785, 8.11, 15.547], [1.694, 1.431, 22.183], [8.696, 2.8, 23.656], [3.064, 3.963, 17.668], [5.846, 0.83, 17.731], [8.691, 5.241, 23.709], [6.943, 5.567, 21.894], [1.621, 6.878, 20.049], [6.948, 8.096, 21.696], [1.694, 8.049, 23.65], [6.947, 0.319, 21.893], [1.695, 10.49, 23.709], [1.696, 0.28, 18.428], [10.444, 4.095, 23.285], [3.559, 1.103, 18.468], [2.703, 8.924, 17.638], [8.689, 7.374, 19.992], [8.696, 1.432, 22.184], [10.442, 5.567, 21.895], [10.239, 10.236, 16.07], [10.084, 9.555, 13.209], [10.449, 2.522, 16.059], [5.903, 0.14, 16.512], [5.271, 1.573, 11.753], [1.09, 10.337, 16.427], [5.057, 4.157, 19.737], [9.595, 0.753, 15.477], [9.789, 8.956, 16.194], [8.888, 0.199, 19.306], [4.955, 0.408, 15.533], [7.993, 3.654, 14.677], [2.828, 1.228, 14.045], [4.97, 0.576, 18.836], [8.808, 1.466, 19.89], [3.56, 6.483, 18.4], [0.072, 4.64, 17.303], [8.956, 2.982, 11.376], [0.91, 7.814, 14.296], [5.707, 7.13, 11.247]]}, "structure_after_r2SCAN": {"cell_angstrom": [10.5, 10.5, 29.0], "elements": "O O O O O O Si O O O O O Si Si O O Si O O Si O O Si Si O O O Si O Si Si O O O O O Si O O O Si O O Si Si Si O Si Si Si Si Si O O Si Si O O O O O Si O O Si O O O O O O O Hf O Hf Hf O Hf Hf Hf O Hf O O O O O O O Hf Hf O Hf Hf O O O O Hf O O O Hf O O O O Hf O O O O O Hf O O O Hf Hf Hf O Hf O O O Hf Hf O O O O O O O O O O Hf Hf O O O Hf O B In In B B O O O O B O B O B O O O O O O", "tags": "11011101000011110100001111110101011001101010001011111001111110011000000121112121222212212121211121221121211211122111211112222122112212222121112211111111111111111111", "positions_angstrom": [[0.532, 2.256, 12.924], [5.277, 1.304, 13.083], [5.738, 10.232, 6.402], [6.437, 6.978, 14.578], [4.547, 5.202, 13.712], [4.412, 1.05, 10.852], [6.43, 6.566, 7.631], [3.72, 5.527, 11.157], [1.25, 0.537, 7.515], [0.655, 1.933, 5.395], [3.642, 8.702, 6.84], [6.142, 5.999, 9.152], [9.618, 5.218, 16.1], [6.982, 6.279, 10.532], [10.052, 1.314, 9.19], [3.072, 7.975, 11.552], [0.728, 7.141, 8.031], [2.268, 1.922, 9.526], [9.621, 7.134, 5.485], [8.644, 1.46, 8.37], [10.139, 5.967, 7.789], [3.02, 0.403, 5.722], [5.864, 5.521, 14.68], [9.433, 2.064, 12.578], [0.231, 8.653, 11.237], [9.089, 0.556, 12.32], [2.115, 5.615, 13.376], [3.358, 4.944, 12.607], [0.461, 9.756, 5.29], [10.111, 7.173, 10.842], [0.999, 1.764, 8.552], [7.233, 4.75, 10.983], [2.16, 6.698, 7.379], [0.713, 6.975, 9.646], [8.712, 6.456, 16.37], [4.944, 6.432, 6.916], [1.363, 0.512, 5.899], [7.743, 2.595, 9.155], [1.693, 3.255, 14.977], [7.773, 0.113, 8.144], [3.345, 0.697, 9.706], [8.379, 9.39, 5.973], [6.959, 4.365, 14.366], [7.14, 9.61, 7.03], [4.124, 10.233, 6.78], [3.674, 7.267, 7.551], [6.343, 2.363, 11.31], [10.28, 2.947, 6.38], [4.156, 7.059, 10.732], [0.664, 6.302, 13.608], [1.901, 9.135, 11.424], [7.567, 3.178, 10.667], [2.952, 3.372, 12.571], [0.056, 8.493, 7.436], [9.87, 8.713, 5.983], [4.436, 1.411, 14.467], [8.651, 8.381, 13.78], [1.63, 9.972, 12.736], [10.421, 6.274, 12.153], [10.328, 5.366, 14.628], [8.548, 2.677, 13.809], [9.252, 5.818, 6.433], [8.962, 2.128, 6.918], [8.491, 7.02, 10.486], [1.995, 2.453, 13.543], [9.746, 4.379, 5.789], [3.961, 7.389, 9.146], [6.796, 8.162, 7.694], [7.65, 5.815, 6.838], [4.055, 0.388, 8.273], [0.745, 3.134, 7.695], [2.401, 9.935, 10.105], [5.258, 6.592, 22.155], [8.78, 3.781, 15.812], [3.312, 4.392, 15.748], [6.927, 8.204, 19.523], [5.257, 2.708, 23.628], [5.534, 5.589, 18.197], [3.507, 4.004, 23.258], [1.408, 8.085, 16.28], [1.758, 2.708, 23.631], [7.008, 9.255, 23.256], [10.508, 0.225, 21.87], [7.007, 2.754, 21.674], [6.894, 9.668, 16.209], [5.26, 7.96, 23.626], [5.257, 10.4, 23.68], [2.221, 6.138, 16.196], [3.505, 2.753, 21.674], [3.53, 8.148, 19.462], [3.507, 9.254, 23.256], [0.508, 1.913, 17.917], [7.005, 4.004, 23.258], [1.792, 5.586, 18.255], [7.868, 9.882, 19.137], [1.688, 4.104, 19.662], [3.507, 0.226, 21.867], [4.456, 2.877, 15.142], [8.755, 6.59, 22.156], [10.511, 8.004, 21.67], [0.52, 7.232, 17.847], [10.186, 10.053, 18.934], [10.508, 9.252, 23.257], [1.857, 9.326, 19.897], [3.508, 5.476, 21.869], [6.808, 4.079, 17.881], [5.372, 1.482, 19.923], [1.757, 6.59, 22.154], [1.72, 1.587, 20.067], [8.766, 3.877, 19.71], [5.027, 9.578, 19.285], [8.758, 7.959, 23.627], [8.757, 10.401, 23.685], [6.97, 3.008, 19.465], [5.112, 5.363, 16.14], [5.327, 6.939, 20.057], [10.508, 2.752, 21.676], [10.494, 2.968, 19.588], [0.082, 8.121, 19.622], [3.466, 2.858, 19.512], [6.652, 7.191, 17.869], [5.258, 1.341, 22.156], [3.508, 8.003, 21.672], [1.757, 5.15, 23.682], [5.257, 5.15, 23.683], [7.863, 8.086, 15.486], [1.757, 1.34, 22.158], [8.759, 2.709, 23.631], [3.167, 3.904, 17.638], [5.903, 0.743, 17.706], [8.754, 5.15, 23.684], [7.006, 5.476, 21.869], [1.67, 6.786, 20.014], [7.011, 8.004, 21.671], [1.757, 7.958, 23.625], [7.01, 0.228, 21.868], [1.758, 10.399, 23.684], [1.762, 0.203, 18.412], [10.506, 4.004, 23.26], [3.623, 1.033, 18.464], [2.761, 8.865, 17.63], [8.76, 7.28, 19.971], [8.759, 1.341, 22.159], [10.505, 5.476, 21.87], [10.33, 10.196, 16.03], [10.138, 9.572, 13.198], [10.537, 2.496, 16.031], [5.935, 0.069, 16.481], [5.331, 1.57, 11.75], [1.172, 10.283, 16.404], [5.126, 4.071, 19.719], [9.718, 0.717, 15.401], [9.852, 8.928, 16.162], [8.966, 0.111, 19.276], [4.958, 0.321, 15.522], [8.044, 3.612, 14.615], [2.87, 1.196, 14.03], [5.029, 0.498, 18.818], [8.882, 1.371, 19.864], [3.624, 6.414, 18.365], [0.146, 4.588, 17.221], [9.031, 3.004, 11.335], [0.936, 7.756, 14.264], [5.752, 7.153, 11.233]]}, "run_times": ["melt and quench of 2 cells with the learned potential PET-MAD, 64 runs (164 atoms): 2,029 to 5,369 s each on 4 vCPUs (AMD EPYC, Intel Xeon).", "r²SCAN relaxation, 127 runs (164 atoms): 110 to 740 s each on 16 vCPUs (AMD EPYC, Intel Xeon).", "HSE06 single point, 4 runs (164 atoms): 589 to 679 s each on 16 vCPUs (AMD EPYC)."]}